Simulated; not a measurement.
{"formula": "MnB4O7", "space_group": "Cmcm", "property": "surface energy and band edges", "of": {"face": "(1 1 0)", "termination": "B, with O at 0.08 Å beneath it as cut"}, "method": {"name": "r²SCAN+U (U = 1.7 eV on Mn) on a slab", "program": "dft", "known_error": "Magnets with a gap are untested, and on ten faces of other crystals ionisation energies were on average 0.8 eV too low in r²SCAN and 0.4 eV off in HSE06, and up to 1.7 and 1.1 too low. No slab in those tests had a U."}, "notes": ["The slab was started in the crystal's magnetic order, and no other was tried at the face.", "The band edges are the crystal's own, and leave out the face's states in the gap.", "The moments are sizes, for each element's outermost atoms, however deep those lie. Each is within a sphere whose radius is about 0.4 of its atom's shortest bond, so a change in that bond at the face changes the value by that alone.", "The cut breaks 6.0 B–O (1.58 Å) and 6.0 Mn–O (2.13 Å) bonds per nm², for the two new faces together.", "With a U, the d or f electrons at a face may have several states, and no other was sought.", "The slab is bare and stoichiometric. A learned potential (PET-OMat) chose its cut and starting positions, from which r²SCAN+U relaxed it, with its middle held. A reconstruction may have been missed.", "The remaining notes are on the crystal's structure and ground state.", "A real form can lie above another if it is made at high pressure or temperature. DFT can also misrank two forms, as r²SCAN puts rutile above anatase, and hcp Co above bcc.", "In our tests on oxides of divalent Mn or Ni, the gap in r²SCAN with a U was mostly too narrow, by up to 1.8 eV.", "r²SCAN+U can choose the wrong magnetic order, or give one to a crystal that really has none."], "values": {"surface_energy_J_per_m2": 0.53, "ionisation_energy_eV": 6.02, "electron_affinity_eV": 0.65, "gap_at_face_eV": 4.15, "empty_surface_states_below_conduction_bottom_eV": 1.22, "tensile_surface_stress_averaged_over_directions_N_per_m": 2.0, "outer_atoms_move_out_from_slab_middle_A": {"B": -0.36}, "moment_within_spheres_of_topmost_atoms_μB": {"Mn": 4.19}, "their_moment_within_spheres_in_the_crystal_μB": {"Mn": 4.23}}, "structure": {"cell": {"a": 10.888, "b": 6.65, "c": 5.191}, "sites": [["Mn", "4c", 0, 0.2223, 0.25], ["B", "8e", 0.293, 0, 0], ["B", "8g", 0.1194, 0.7966, 0.25], ["O", "4c", 0, 0.9015, 0.25], ["O", "8g", 0.2156, 0.9737, 0.25], ["O", "16h", 0.1331, 0.3223, 0.5234]], "relaxed_in": "r²SCAN+U (U = 1.7 eV on Mn)", "starting_structure": "a calculated one from the Materials Project", "slab": {"atoms": 144, "thickness_A": 17.0, "surface_cell": {"a": 6.38, "b": 10.38, "gamma": 90.0}}}, "ground_state": {"method": "r²SCAN+U", "program": "dft", "energy_above_hull_meV_per_atom": 31, "magnetic_order": "antiferromagnetic"}, "notes_on_the_results": {"notes": ["A calculation of the band edges in HSE06 failed.", "The remaining notes are on the crystal's structure and ground state.", "The crystal lies 31 meV per atom above another structure of this formula, one from the Materials Project in space group Pbca."]}, "run_times": {"this_property": ["The learned potential PET-OMat, first guess at the structure, which DFT may not use (48 atoms): 15 s on 4 vCPUs (Intel Xeon).", "The learned potential PET-OMat, screening and relaxations of candidate slabs, 5 runs: from 9 s (at most 96 atoms) to 9.8 min (at most 200 atoms, 8 faces) on 16 vCPUs, summing to 22 min.", "r²SCAN+U relaxation in a fixed cell, 6 runs (spin-polarised, cell with vacuum): from 54 s (96 atoms, 6 k-points, 5 steps) to 7.1 min (288 atoms, 4 k-points, 5 steps) on 16 vCPUs (AMD EPYC), summing to 16 min.", "r²SCAN+U single point, 12 runs (spin-polarised): from 15 s (48 atoms, 32 k-points) to 4.0 min (288 atoms, 4 k-points, cell with vacuum) on 16 vCPUs (AMD EPYC), summing to 15 min.", "r²SCAN+U single point with band energies, 5 runs (spin-polarised): from 10 s (48 atoms, 18 k-points, bands at 1 k-point) to 9.3 min (288 atoms, 4 k-points, bands at 12 k-points, cell with vacuum) on 16 vCPUs (AMD EPYC), summing to 16 min.", "HSE06 single point (48 atoms, 18 k-points, spin-polarised): 39 s on 16 vCPUs (AMD EPYC).", "HSE06 single point, unfinished, 2 runs (96 atoms, 4 k-points, spin-polarised, cell with vacuum): 7.5 h each on 16 vCPUs (AMD EPYC).", "HSE06 single point (192 atoms, 4 k-points, spin-polarised, cell with vacuum): 5.8 h on 32 vCPUs (Intel Xeon).", "Together these used 445 vCPU-hours.", "These runs were for 3 cuts of its faces together."]}}